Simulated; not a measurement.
{"formula": "SbKr3F11", "space_group": "P-1", "property": "electric field gradients and quadrupole couplings", "method": {"name": "r²SCAN+rVV10", "program": "dft", "known_error": "In our tests on 74 crystals, 83 quadrupole couplings of various elements lay typically 10% from the measured ones, and within 25% four times in five, though small ones can be far off."}, "notes": ["The gradients are for atoms at rest. Vzz is the tensor's principal value of largest size. A coupling is the size of eQVzz/h, for the isotope's tabulated quadrupole moment Q (Stone, IAEA, INDC(NDS)-0833, 2021). A site's number counts its element's sites in the structure's order.", "Spin–orbit coupling is left out, which can move the gradients at and beside Sb. In our tests it moved some heavy elements' by next to nothing, and Bi's in Bi₂Se₃ by over half.", "The remaining notes are on the crystal's structure and ground state.", "In a crystal of molecules, the gap in r²SCAN+rVV10 was typically 35 to 45% narrower than by G₀W₀ in our tests."], "values": {"sites": {"Sb": {"Vzz_1e21_V_per_m2": -1.45, "asymmetry": 0.46, "Vzz_axis": "at 43° to its shortest bond (to F)", "isotope": "121Sb", "quadrupole_coupling_size_MHz": 19.0, "highest_NQR_line_MHz": 5.49}, "Kr1": {"Vzz_1e21_V_per_m2": 168, "asymmetry": 0.02, "isotope": "83Kr", "quadrupole_coupling_size_MHz": 1055, "highest_NQR_line_MHz": 176}, "Kr2": {"Vzz_1e21_V_per_m2": 171, "asymmetry": 0.01, "isotope": "83Kr", "quadrupole_coupling_size_MHz": 1070, "highest_NQR_line_MHz": 178}, "Kr3": {"Vzz_1e21_V_per_m2": 159, "asymmetry": 0.01, "isotope": "83Kr", "quadrupole_coupling_size_MHz": 998, "highest_NQR_line_MHz": 166}, "F1": {"Vzz_1e21_V_per_m2": 23.7, "asymmetry": 0.54}, "F2": {"Vzz_1e21_V_per_m2": 14.7, "asymmetry": 0.01}, "F3": {"Vzz_1e21_V_per_m2": 14.7, "asymmetry": 0.04}, "F4": {"Vzz_1e21_V_per_m2": 15.4, "asymmetry": 0.05}, "F5": {"Vzz_1e21_V_per_m2": 30.0, "asymmetry": 0.03}, "F6": {"Vzz_1e21_V_per_m2": 15.0, "asymmetry": 0.03}, "F7": {"Vzz_1e21_V_per_m2": 15.1, "asymmetry": 0.04}, "F8": {"Vzz_1e21_V_per_m2": 41.8, "asymmetry": 0.02}, "F9": {"Vzz_1e21_V_per_m2": 30.2, "asymmetry": 0.01}, "F10": {"Vzz_1e21_V_per_m2": 15.6, "asymmetry": 0.01}, "F11": {"Vzz_1e21_V_per_m2": 40.4, "asymmetry": 0.02}}}, "structure": {"cell": {"a": 7.833, "b": 8.415, "c": 8.841, "alpha": 68.96, "beta": 64.07, "gamma": 83.02}, "sites": [["Sb", "2i", 0.2115, 0.3235, 0.2155], ["Kr", "2i", 0.1912, 0.3264, 0.7261], ["Kr", "2i", 0.2728, 0.8375, 0.2227], ["Kr", "2i", 0.3048, 0.8533, 0.712], ["F", "2i", 0.0142, 0.1969, 0.6888], ["F", "2i", 0.0474, 0.681, 0.6212], ["F", "2i", 0.1355, 0.2008, 0.1104], ["F", "2i", 0.1709, 0.532, 0.0604], ["F", "2i", 0.1728, 0.9224, 0.9152], ["F", "2i", 0.2452, 0.1141, 0.376], ["F", "2i", 0.2802, 0.444, 0.3265], ["F", "2i", 0.3633, 0.4399, 0.7397], ["F", "2i", 0.4408, 0.791, 0.5047], ["F", "2i", 0.4667, 0.3199, 0.0532], ["F", "2i", 0.4787, 0.1091, 0.8508]], "relaxed_in": "r²SCAN+rVV10", "starting_structure": "a measured one from the Crystallography Open Database"}, "ground_state": {"method": "r²SCAN+rVV10", "program": "dft", "energy_above_hull_meV_per_atom": 0, "magnetic_order": "none"}, "notes_on_the_results": {"notes": ["By Löwdin's projections, Sb's p orbital along the axis of Vzz holds 0.49 electrons, and the two across it 0.49 each on average. These counts move charge from anions to cations, so they compare only between sites with like neighbours, and to about 0.03 electron. In our tests an imbalance of under 0.2 electron followed the gradient poorly.", "The remaining notes are on the crystal's structure and ground state.", "Its volume ends 5% smaller than in the measured structure from which it began. The calculation leaves out thermal and zero-point expansion."]}, "run_times": {"this_property": ["r²SCAN+rVV10 single point with electric field gradients (30 atoms, 100 k-points): 31 s on 16 vCPUs (AMD EPYC).", "r²SCAN+rVV10 single point (30 atoms, 100 k-points): 44 s on 16 vCPUs (AMD EPYC).", "Together these used 20 vCPU-minutes."]}}